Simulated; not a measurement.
{"formula": "Y2CoNiAl4", "space_group": "Amm2", "property": "relaxed structure and formation energy", "method": {"name": "r²SCAN", "program": "dft", "known_error": "On alloys and other crystals with few anions or none in our tests, it missed measured formation enthalpies by 0.05 eV per atom and volumes by 1.5% on average. Its competing phases and elements may have used one too. Put on one zero, their energies agreed within 0.13 meV per atom in nine of ten, but about one magnetic run in fifty ended in another state."}, "notes": ["A learned potential took the relaxation's first steps, and DFT finished it. No distortion of lower symmetry was looked for, except any that an order of spins or orbitals brings, so the crystal may be unstable against one.", "The hull is built from a list of measured and predicted phases of these elements, in the same method. Most of those were relaxed by a learned potential and then loosely by DFT, which in a few left the potential's cell as it was.", "In our tests the cohesive energies of 22 transition metals missed by 0.4 eV per atom on average, and a compound carries its elements' errors in proportion.", "The states at the Fermi level are averaged over about 0.1 eV.", "A label such as Y1 counts that element's sites, in the structure's order.", "Our list of phases has no other structure of this formula, so none was compared.", "r²SCAN puts the magnetic metals Cr, Fe and Co too low in energy beside many of their compounds, so one that has been made can seem unstable, most of all where that element is among its competing phases. In our tests, the formation energies of CoSb, Co₂P, Zr₂Co, HfCo₂, FeGe, FeSi and Cr₃Si lay about 0.1 to 0.2 eV per atom above measured ones, but those of Pt's alloys with Cr or Fe (CrPt₃, FePt, FePt₃ and Fe₃Pt) lay about as far below."], "structure": {"cell": {"a": 6.9, "b": 4.01, "c": 10.237}, "sites": [["Y", "2a", 0, 0, 0], ["Y", "2b", 0.5, 0, 0.1169], ["Co", "2a", 0, 0, 0.2727], ["Ni", "2b", 0.5, 0, 0.8411], ["Al", "4c", 0.1928, 0, 0.7214], ["Al", "4c", 0.3051, 0, 0.3947]], "relaxed_in": "r²SCAN", "before_relaxation": {"source": "a calculated one from the Open Quantum Materials Database", "space_group": "Amm2", "cell": {"a": 6.969, "b": 4.032, "c": 10.178}, "sites": [["Y", "2a", 0, 0, 0], ["Y", "2b", 0.5, 0, 0.1186], ["Co", "2a", 0, 0, 0.2757], ["Ni", "2b", 0.5, 0, 0.8417], ["Al", "4c", 0.1934, 0, 0.7198], ["Al", "4c", 0.3049, 0, 0.3989]]}}, "values": {"formation_energy_eV_per_atom": -0.588, "energy_above_hull_meV_per_atom": 6, "cohesive_energy_eV_per_atom": 4.59, "band_gap_eV": 0.0, "states_at_fermi_level_per_eV_per_atom": 0.61, "unenhanced_sommerfeld_coefficient_mJ_per_K2_per_mol_of_atoms": 1.43, "density_g_per_cm3": 4.73, "volume_Å3_per_atom": 17.7, "magnetic_order": "none", "dimensions_of_bonding": 3, "is_polar": true, "nearest_neighbours_Å": {"Co–Al": 2.45, "Ni–Al": 2.45, "Y–Co": 2.79, "Y–Ni": 2.82}, "neighbours": {"Y1": "3 Co (1 at 2.79 and 2 at 3.07 Å), 10 Al (4 at 3.10, 2 at 3.15 and 4 at 3.31 Å) and 2 Y at 3.65 Å", "Y2": "3 Ni (1 at 2.82 and 2 at 3.05 Å), 10 Al (4 at 3.11, 2 at 3.15 and 4 at 3.32 Å) and 2 Y at 3.65 Å", "Co": "6 Al (2 at 2.45 and 4 at 2.46 Å) and 3 Y (1 at 2.79 and 2 at 3.07 Å)", "Ni": "6 Al (2 at 2.45 and 4 at 2.48 Å) and 3 Y (1 at 2.82 and 2 at 3.05 Å)", "Al1": "1 Ni at 2.45 Å, 2 Co at 2.46 Å, 3 Al (1 at 2.66 and 2 at 2.79 Å) and 5 Y (2 at 3.11, 1 at 3.15 and 2 at 3.31 Å)", "Al2": "1 Co at 2.45 Å, 2 Ni at 2.48 Å, 3 Al (1 at 2.69 and 2 at 2.79 Å) and 5 Y (2 at 3.10, 1 at 3.15 and 2 at 3.32 Å)"}, "lowest_mixture_of_other_formulas": [{"formula": "YNiAl2", "space_group": "Cmcm", "share_of_atoms": 0.5, "formation_energy_eV_per_atom": -0.681, "structure_is_from": "the Materials Project"}, {"formula": "CoAl", "space_group": "Pm-3m", "share_of_atoms": 0.25, "formation_energy_eV_per_atom": -0.537, "structure_is_from": "the Materials Project"}, {"formula": "YAl", "space_group": "Pbcm", "share_of_atoms": 0.25, "formation_energy_eV_per_atom": -0.479, "structure_is_by_analogy": true}], "energy_above_that_mixture_meV_per_atom": 6}, "notes_on_the_results": {"notes": ["The formation energy is relative to hcp Y (ferromagnetic in r²SCAN, unlike the real metal; the moments lower that metal by about 40 meV per Y atom), ferromagnetic fcc Co (lower in r²SCAN than its usual form), ferromagnetic fcc Ni and fcc Al.", "The relaxed crystal is itself among the listed phases, one from OQMD.", "No lower state came from starting with parallel or opposed spins."]}, "run_times": {"relaxation_and_ground_state": ["The learned potential PET-OMat, first guess at the structure, which DFT may not use (8 atoms): 8 s on 4 vCPUs (Intel Xeon).", "r²SCAN single point, 8 runs (8 atoms): from 11 s (240 k-points, light settings) to 27 s (240 k-points, spin-polarised, light settings) on 4 vCPUs (AMD EPYC), summing to 2.7 min.", "r²SCAN single point, 4 runs (16 atoms, spin-polarised, light settings): from 20 s to 26 s (both of those: 120 k-points) on 16 vCPUs (AMD EPYC), summing to 92 s.", "r²SCAN relaxation, 2 runs (8 atoms): 11 s (300 k-points, 6 steps) and 15 s (600 k-points, 4 steps) on 16 vCPUs (AMD EPYC).", "r²SCAN single point with band energies (8 atoms, 320 k-points, bands at 286 k-points): 25 s on 16 vCPUs (AMD EPYC).", "Together these used 49 vCPU-minutes."]}}